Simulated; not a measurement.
{"formula": "Zn2TeS", "space_group": "Cm", "property": "infrared spectrum", "method": {"name": "r²SCAN, from the harmonic vibrations at Γ and the Born charges", "program": "dft", "known_error": "In our tests of r²SCAN on 200 measured infrared and Raman lines of 41 crystals, half of the frequencies were within 1.6% and nine in ten within 7%, soft ones worst, but no intensity was compared with a measurement."}, "notes": ["By symmetry, the optical modes are 14A′ + 7A″, seen in both Raman and infrared spectra.", "Only a few kinds of bond are examined in naming a mode's motion, so it may also stretch others.", "The lines are at their harmonic, transverse frequencies. Stability away from Γ wasn't calculated. Intensities are areas, averaged over directions and for a mole of the formula as it's written. A relative one has the largest as 100. Brackets give the direction of the field that is absorbed. Only the main shares of the kinetic energy are given.", "The values leave out spin–orbit coupling.", "The remaining notes are on the crystal's structure and ground state.", "The gap in r²SCAN is typically 20 to 30% too narrow, by our tests."], "caution": "Some of these results are doubtful; see the notes after them.", "structure": {"cell": {"a": 13.464, "b": 4.078, "c": 7.037, "beta": 100.39}, "sites": [["Zn", "2a", 0, 0, 0], ["Zn", "2a", 0.2278, 0, 0.748], ["Zn", "2a", 0.4718, 0, 0.4433], ["Zn", "2a", 0.7437, 0, 0.2031], ["Te", "2a", 0.4256, 0, 0.7915], ["Te", "2a", 0.6692, 0, 0.5256], ["S", "2a", 0.1784, 0, 0.0482], ["S", "2a", 0.921, 0, 0.275]], "relaxed_in": "r²SCAN", "starting_structure": "a calculated one from the Alexandria database"}, "values": {"infrared_active_lines": 21, "strongest_line_cm-1": 245, "its_intensity_km_per_mol": 231, "total_intensity_km_per_mol": 966, "highest_polar_longitudinal_frequency_cm-1": 321, "lines": [{"frequency_cm-1": 49, "symmetry": "A″ (∥ b)", "relative_intensity": 0, "raman_active": true, "kinetic_energy": "Te 56%, Zn 41%"}, {"frequency_cm-1": 55, "symmetry": "A′ (⊥ b)", "relative_intensity": 0, "raman_active": true, "kinetic_energy": "Zn 49%, Te 43%"}, {"frequency_cm-1": 69, "symmetry": "A″ (∥ b)", "relative_intensity": 0, "raman_active": true, "kinetic_energy": "Zn 68%, Te 20%"}, {"frequency_cm-1": 76, "symmetry": "A″ (∥ b)", "relative_intensity": 0, "raman_active": true, "kinetic_energy": "Zn 81%, S 16%"}, {"frequency_cm-1": 87, "symmetry": "A′ (⊥ b)", "relative_intensity": 0, "raman_active": true, "kinetic_energy": "Zn 57%, Te 39%"}, {"frequency_cm-1": 92, "symmetry": "A′ (⊥ b)", "relative_intensity": 0, "raman_active": true, "kinetic_energy": "Zn 74%"}, {"frequency_cm-1": 151, "symmetry": "A′ (⊥ b)", "relative_intensity": 5, "raman_active": true, "kinetic_energy": "Zn 54%, Te 41%"}, {"frequency_cm-1": 160, "symmetry": "A′ (⊥ b)", "relative_intensity": 6, "raman_active": true, "kinetic_energy": "Zn 69%, Te 23%"}, {"frequency_cm-1": 170, "symmetry": "A′ (⊥ b)", "relative_intensity": 0, "raman_active": true, "kinetic_energy": "Zn 78%, Te 20%"}, {"frequency_cm-1": 176, "symmetry": "A′ (⊥ b)", "relative_intensity": 19, "raman_active": true, "kinetic_energy": "Zn 67%, Te 32%"}, {"frequency_cm-1": 182, "symmetry": "A′ (⊥ b)", "relative_intensity": 20, "raman_active": true, "kinetic_energy": "Zn 59%, Te 40%"}, {"frequency_cm-1": 185, "symmetry": "A″ (∥ b)", "relative_intensity": 14, "raman_active": true, "kinetic_energy": "Zn 62%, Te 38%"}, {"frequency_cm-1": 187, "symmetry": "A″ (∥ b)", "relative_intensity": 23, "raman_active": true, "kinetic_energy": "Zn 63%, Te 37%"}, {"frequency_cm-1": 187, "symmetry": "A′ (⊥ b)", "relative_intensity": 20, "raman_active": true, "kinetic_energy": "Zn 64%, Te 35%"}, {"frequency_cm-1": 195, "symmetry": "A′ (⊥ b)", "relative_intensity": 14, "raman_active": true, "kinetic_energy": "Zn 79%, Te 20%"}, {"frequency_cm-1": 245, "symmetry": "A″ (∥ b)", "relative_intensity": 100, "raman_active": true, "kinetic_energy": "S 77%, Zn 22%", "motion": "stretches Zn–S"}, {"frequency_cm-1": 256, "symmetry": "A″ (∥ b)", "relative_intensity": 3, "raman_active": true, "kinetic_energy": "S 82%, Zn 18%", "motion": "stretches Zn–S"}, {"frequency_cm-1": 266, "symmetry": "A′ (⊥ b)", "relative_intensity": 72, "raman_active": true, "kinetic_energy": "S 82%, Zn 17%", "motion": "stretches Zn–S"}, {"frequency_cm-1": 284, "symmetry": "A′ (⊥ b)", "relative_intensity": 87, "raman_active": true, "kinetic_energy": "S 79%, Zn 19%", "motion": "stretches Zn–S"}, {"frequency_cm-1": 288, "symmetry": "A′ (⊥ b)", "relative_intensity": 23, "raman_active": true, "kinetic_energy": "S 84%, Zn 15%", "motion": "stretches Zn–S"}, {"frequency_cm-1": 305, "symmetry": "A′ (⊥ b)", "relative_intensity": 13, "raman_active": true, "kinetic_energy": "S 89%", "motion": "stretches Zn–S"}]}, "ground_state": {"method": "r²SCAN", "program": "dft", "energy_above_hull_meV_per_atom": 50, "magnetic_order": "none"}, "notes_on_the_results": {"notes": ["The second strongest line, at 284 cm⁻¹, is 87% as strong as the strongest, so a small error could make them change places.", "The Born charges, as means over directions and each element's atoms, are 2.05 for Zn, −1.71 for Te and −2.39 for S."]}, "run_times": {"this_property": ["r²SCAN DFPT Γ-point phonons, permittivity and Born charges with their ground state (8 atoms, 80 k-points, 640-point k-mesh for the density and further k-points of its own for the field's response): 95 s on 16 vCPUs (AMD EPYC)."]}}